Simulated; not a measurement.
{"formula": "La2CuInS5", "space_group": "Cmc2_1", "property": "relaxed structure and formation energy", "method": {"name": "r²SCAN", "program": "dft", "known_error": "On compounds other than oxides and halides in our tests, it missed measured formation enthalpies by 0.06 eV per atom and volumes by 1.6% on average. Its competing phases and elements may have used any of our builds. Put on one zero, their energies agreed within 0.13 meV per atom in nine of ten, but about one magnetic run in fifty ended in another state."}, "notes": ["A learned potential took the relaxation's first steps, and DFT finished it. No distortion of lower symmetry was looked for, except any that an order of spins or orbitals brings, so the crystal may be unstable against one.", "The hull is built from a list of measured and predicted phases of these elements, in the same method. Most of those were relaxed by a learned potential and then loosely by DFT, which in a few left the potential's cell as it was.", "In our tests the cohesive energies of 22 transition metals missed by 0.4 eV per atom on average, and a compound carries its elements' errors in proportion.", "A label such as La1 counts that element's sites, in the structure's order.", "r²SCAN puts Cu's and Ag's filled d levels too high, so such a compound's gap is typically 0.6 to 1.1 eV too narrow, and can close."], "caution": "Some of these results are doubtful; see the notes after them.", "values": {"formation_energy_eV_per_atom": -1.657, "energy_above_hull_meV_per_atom": 40, "cohesive_energy_eV_per_atom": 4.87, "band_gap_eV": 0.49, "gap_is_direct": true, "least_direct_gap_eV": 0.49, "density_g_per_cm3": 5.29, "volume_Å3_per_atom": 21.51, "magnetic_order": "none", "dimensions_of_bonding": 3, "is_polar": true, "nearest_neighbours_Å": {"Cu–S": 2.28, "In–S": 2.57, "La–S": 2.88}, "neighbours": {"La1 and La2": "8 S at 2.88 to 3.21 Å", "Cu": "4 S (3 at 2.28 and 1 at 2.44 Å) [CuS₄ tetrahedron, angles 97 to 121°]", "In": "6 S at 2.57 to 2.70 Å [InS₆ octahedron, angles 84 to 101°]", "S1": "2 Cu at 2.28 Å (121° apart), 1 In at 2.57 Å and 2 La at 3.00 and 3.21 Å", "S2 and S3": "2 In at 2.67 to 2.70 Å (94 to 96° apart) and 3 La at 2.98 to 3.11 Å", "S4": "1 Cu at 2.44 Å, 1 In at 2.68 Å (Cu–S–In 175°) and 4 La (2 at 3.02 and 2 at 3.08 Å)", "S5": "1 Cu at 2.28 Å and 4 La (2 at 2.88 and 2 at 2.93 Å)"}, "shortest_distances_of_other_pairs_Å": {"La–Cu": 3.53, "La–In": 3.7, "Cu–In": 3.78, "La–La": 3.96, "Cu–Cu": 3.96, "In–In": 3.96}, "lowest_mixture_of_other_formulas": [{"formula": "La3InS6", "space_group": "P2_12_12", "share_of_atoms": 0.556, "formation_energy_eV_per_atom": -2.094, "structure_is_from": "the Materials Project"}, {"formula": "CuInS2", "space_group": "I-42d", "share_of_atoms": 0.222, "formation_energy_eV_per_atom": -0.64, "structure_is_from": "the Materials Project"}, {"formula": "LaCuS2", "space_group": "Pnma", "share_of_atoms": 0.222, "formation_energy_eV_per_atom": -1.706, "structure_is_from": "our own calculations"}], "energy_above_that_mixture_meV_per_atom": 28}, "structure": {"cell": {"a": 3.96, "b": 16.646, "c": 11.745}, "sites": [["La", "4a", 0, 0.1114, 0], ["La", "4a", 0, 0.1233, 0.3857], ["Cu", "4a", 0, 0.4991, 0.7077], ["In", "4a", 0, 0.1922, 0.6852], ["S", "4a", 0, 0.0423, 0.6334], ["S", "4a", 0, 0.2901, 0.0308], ["S", "4a", 0, 0.3019, 0.3372], ["S", "4a", 0, 0.3532, 0.6877], ["S", "4a", 0, 0.4984, 0.4019]], "relaxed_in": "r²SCAN", "before_relaxation": {"source": "a calculated one from the Alexandria database", "space_group": "Cmc2_1", "cell": {"a": 3.968, "b": 16.724, "c": 11.74}, "sites": [["La", "4a", 0, 0.1112, 0], ["La", "4a", 0, 0.1226, 0.3848], ["Cu", "4a", 0, 0.4982, 0.7061], ["In", "4a", 0, 0.1917, 0.685], ["S", "4a", 0, 0.0417, 0.6303], ["S", "4a", 0, 0.2899, 0.0286], ["S", "4a", 0, 0.3014, 0.3392], ["S", "4a", 0, 0.3532, 0.6874], ["S", "4a", 0, 0.4981, 0.4014]]}}, "notes_on_the_results": {"notes": ["With a gap as narrow as this crystal's, r²SCAN can put the wrong valley lowest, as it does in Ge.", "Through its 8 S, La1 shares faces with 3 La, edges with 3 La, 2 Cu and 3 In, and corners with 4 La, 2 Cu and 3 In. Through its 8 S, La2 shares faces with 3 La and 1 In, edges with 3 La, 2 Cu and 2 In, and corners with 4 La, 2 Cu and 2 In. Through its 4 S, Cu shares edges with 4 La, and corners with 4 La, 2 Cu (Cu–S–Cu 121°) and 3 In. Through its 6 S, In shares a face with 1 La, edges with 5 La and 2 In, and corners with 5 La and 3 Cu.", "The formation energy is relative to double hcp La, fcc Cu, tetragonal In and orthorhombic S₈.", "The crystal lies 40 meV per atom above another structure of this formula, one from the Materials Project in space group Pnma. That structure has a formation energy of −1.696 eV per atom and 21.6 Å³ per atom, and is listed with 36 atoms in its primitive cell. On its own mesh of k-points, that structure's gap is 1.2 eV in r²SCAN.", "No moments survive from a start with parallel spins.", "The band gap is direct, at Γ."]}, "run_times": {"relaxation_and_ground_state": ["The learned potential PET-MAD, first guess at the structure, which DFT may not use (18 atoms): 11 s on 4 vCPUs (AMD EPYC).", "r²SCAN single point, 2 runs (18 atoms): 23 s (24 k-points, spin-polarised) and 42 s (120 k-points) on 4 vCPUs (AMD EPYC).", "r²SCAN single point (18 atoms, 160 k-points): 18 s on 16 vCPUs (AMD EPYC).", "r²SCAN relaxation (18 atoms, 81 k-points, 5 steps): 20 s on 16 vCPUs (AMD EPYC).", "r²SCAN single point with band energies (18 atoms, 81 k-points, bands at 99 k-points): 30 s on 16 vCPUs (AMD EPYC).", "r²SCAN single point with band energies (18 atoms, 81 k-points, bands at 4 k-points): 30 s on 4 vCPUs (AMD EPYC).", "Together these used 25 vCPU-minutes."]}}